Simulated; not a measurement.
{"formula": "Sn", "space_group": "Fd-3m", "property": "the elastic constants, and the bulk, shear and Young's moduli, in HSE06", "method": {"name": "small strains in HSE06, starting from the crystal as relaxed in HSE06", "program": "dft", "run_in": "HSE06", "as_run": ["The DFT code strained the relaxed crystal in HSE06. Its stresses are corrected for a coarse k-mesh by runs of r²SCAN. r²SCAN has next to no gap there, so that correction is rough."], "in_general": "The crystal is relaxed in HSE06, with D3 dispersion if its ground state is in HSE06+D3 or has layers, chains or molecules, and strained slightly along each independent direction, in its magnetic order. Each cell's atoms are relaxed on a coarse k-mesh, and r²SCAN's change of stress on a fine one corrects for that, except in magnetic, correlated or nearly gapless insulators. The moduli are Hill's means at 0 K. The DFT code relaxes the crystal and each strained cell's atoms, and gives the stresses. Our own scripts combine them and fit the constants."}, "caution": "Some of these results are doubtful; see the notes after them.", "values": {"bulk_modulus_in_HSE06_in_GPa": 44, "shear_modulus_in_HSE06_in_GPa": 27, "Young's_modulus_in_HSE06_in_GPa": 68}, "structure": {"origin_choice": 2, "cell": {"a": 6.556}, "sites": [["Sn", "8a", 0.125, 0.125, 0.125]], "relaxed_in": "HSE06", "starting_structure": "a measured one from the Crystallography Open Database"}, "notes_on_the_results": {"notes": ["The DFT code strained the relaxed crystal in HSE06. Its stresses are corrected for a coarse k-mesh by runs of r²SCAN. r²SCAN has next to no gap there, so that correction is rough.", "Elastic constants in GPa (atoms relaxed under strains of about 2%): C₁₁ = 69.5, C₁₂ = 30.5, C₄₄ = 34.1.", "A polycrystal, by Hill's mean: bulk modulus 43.5 GPa, shear modulus 27.2 GPa, Young's modulus 67.6 GPa, Poisson's ratio 0.24.", "With 1,000 k-points on the coarse mesh in place of 729, the bulk and shear moduli are 43.5 and 27.1 GPa, and single strains' stiffnesses move by up to 1%.", "Held at the hybrid's lattice and not its own, and with its atoms relaxed, r²SCAN gives a bulk modulus of 43.9 GPa and a shear modulus of 25.9 GPa."], "on_the_method": {"caveats": ["With 1,000 k-points on the coarse mesh in place of 729, the bulk and shear moduli are 43.5 and 27.1 GPa, and single strains' stiffnesses move by up to 1%."]}}, "run_times": {"this_calculation": ["r²SCAN relaxation in a fixed cell for the elastic constants (2 atoms, 18×18×18 k-mesh, 1 step): 11 s on 4 vCPUs (Intel Xeon).", "r²SCAN relaxation in a fixed cell for the elastic constants, 2 runs (2 atoms, 18×18×18 k-mesh, 4 steps): 66 to 87 s each on 16 vCPUs (Intel Xeon).", "HSE06 relaxation in a fixed cell for the elastic constants, 2 runs (2 atoms, 9×9×9 k-mesh, 3 steps): 95 s to 1.8 min each on 16 vCPUs (Intel Xeon).", "r²SCAN single point for the elastic constants, 6 runs (2 atoms): from 3 s (10×10×10 k-mesh) to 18 s (18×18×18 k-mesh) on 4 vCPUs, summing to 51 s.", "HSE06 single point for the elastic constants, 2 runs (2 atoms, 10×10×10 k-mesh): 60 to 84 s each on 16 vCPUs (Intel Xeon).", "Together these used 2.3 vCPU-hours."]}}